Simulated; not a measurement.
{"series": "Knocking atoms off β-Si₃N₄(0001) with 6.0 F and 6.0 NH per nm², along the normal", "what_changes": "the kicked atoms", "about": "These values are gathered from the members' own records, and the series may have further members that aren't given here. A pair of members is compared in the methods that have both. The methods disagree on it if two put it in opposite orders, each by more than any stated margin, and it's otherwise too close to tell if one is within that margin. Signs are counted likewise. A percentage is null where the mean size is within the margin. Agreement between methods doesn't show that they're right.", "quantities": [{"quantity": "the least kick that takes it off, in eV", "methods_and_checks": ["Molecular dynamics in r²SCAN in VASP, on few k-points, with each threshold found to within 3%. Where surfaces are compared, each has one site, chosen for its few bonds to the host, and beside a foreign atom if any is. It needn't be the easiest site. A group's atoms all get the same velocity, and the threshold for a recoil of just one of them could be quite different. A sample was searched again in other functionals. Three thresholds in r²SCAN were checked against electron-beam damage. A threshold's largest part is the energy to free an atom, which was checked by 24 elements' cohesive energies, without zero-point or spin–orbit terms. In r²SCAN those are a mean of 0.36 eV (6%) off, and the differences between elements 0.51 eV (25%), of which 94% have the right sign. The three thresholds meet the marks that were set beforehand, and those differences miss theirs, of 20%. Neither check has a surface of this sort, so it's unchecked."], "members": [{"member": "H from atom 123, with 1 bond to N", "r²SCAN": 5.31}, {"member": "N from atom 93, with 3 bonds to Si", "r²SCAN": 13.7}, {"member": "NH from atom 96, with 2 bonds to Si", "r²SCAN": 11.8}, {"member": "SiF from atom 84, with 3 bonds to N", "note": "SiF(NH) leaves.", "r²SCAN": 21.3}]}, {"quantity": "the frozen removal energy, in eV", "methods_and_checks": ["In VASP, on few k-points. The energy to take the kicked atoms far away with every atom frozen, theirs and the slab's, as single points on the r²SCAN structure. The slab and the free atoms are each neutral, and each the lowest that a few starting spins led to. The other methods start from r²SCAN's electronic states, and only rVV10 has long-range dispersion. Nothing relaxes, so it's more than a desorption energy. It can't be measured."], "members": [{"member": "H from atom 123, with 1 bond to N", "r²SCAN": 5.02, "r²SCAN+rVV10": 5.05, "PBEsol": 5.14, "RPBE": 4.76, "HSE06": 5.13}, {"member": "N from atom 93, with 3 bonds to Si", "r²SCAN": 11.65, "r²SCAN+rVV10": 11.74, "PBEsol": 11.85, "RPBE": 10.91, "HSE06": 11.72}, {"member": "NH from atom 96, with 2 bonds to Si", "r²SCAN": 7.62, "r²SCAN+rVV10": 7.74, "PBEsol": 7.86, "RPBE": 6.87, "HSE06": 7.58}, {"member": "SiF from atom 84, with 3 bonds to N", "r²SCAN": 13.22, "r²SCAN+rVV10": 13.46, "PBEsol": 13.35, "RPBE": 11.87, "HSE06": 13.37}], "agreement": {"margin": 0.1, "all methods": {"on_each_member's_sign": {"agree": 4, "disagree": 0}, "on_each_pair's_order": {"agree": 6, "disagree": 0}}, "r²SCAN+rVV10 against r²SCAN": {"on_each_member's_sign": {"agree": 4, "disagree": 0}, "on_each_pair's_order": {"agree": 6, "disagree": 0}, "mean_difference": 0.12, "mean_absolute_difference_as_percent_of_the_mean_size": 1.3, "mean_absolute_difference_in_changes_between_members_as_percent_of_their_mean_size": 2.3}, "PBEsol against r²SCAN": {"on_each_member's_sign": {"agree": 4, "disagree": 0}, "on_each_pair's_order": {"agree": 6, "disagree": 0}, "mean_difference": 0.172, "mean_absolute_difference_as_percent_of_the_mean_size": 1.8, "mean_absolute_difference_in_changes_between_members_as_percent_of_their_mean_size": 1.5}, "RPBE against r²SCAN": {"on_each_member's_sign": {"agree": 4, "disagree": 0}, "on_each_pair's_order": {"agree": 6, "disagree": 0}, "mean_difference": -0.775, "mean_absolute_difference_as_percent_of_the_mean_size": 8.3, "mean_absolute_difference_in_changes_between_members_as_percent_of_their_mean_size": 11.5}, "HSE06 against r²SCAN": {"on_each_member's_sign": {"agree": 4, "disagree": 0}, "on_each_pair's_order": {"agree": 6, "disagree": 0}, "mean_difference": 0.0725, "mean_absolute_difference_as_percent_of_the_mean_size": 1.0, "mean_absolute_difference_in_changes_between_members_as_percent_of_their_mean_size": 2.1}}}]}